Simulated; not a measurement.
{"material": "P-62m Pt₂Ge(10-10) on Pm-3m Sr₃SnO(110)", "family": "joints between two conductors", "design": {"substrate": "Sr3SnO", "film": "Pt2Ge", "fit": 1}, "method": "One abrupt interface between two stoichiometric slabs in vacuum, at 0 K, with the film strained to the substrate. Indices are on the axes of each space group's standard setting. Each crystal was relaxed beforehand in r²SCAN+rVV10 in VASP. The learned potential PET-MAD ranked its faces and endings, and with D3 chose the arrangement, and but for magnetic metals and some other magnets set the film's thinning and inner displacements and each slab's far face, which DFT holds as they are. r²SCAN+rVV10 in our DFT code (PAW, 480 eV, dipole correction) relaxed up to 6 Å on each side of the interface, and the same atoms of each slab alone, for up to three pairs of endings. The values are those of the pair with the highest work of separation less the cost of its two cuts, which is the potential's less what the bare slabs gain in DFT.", "check_against_measurements": {"summary": "The works were compared with published values for 30 pairs. The 6 pairs of solid elements, whose values rest on estimated surface energies, were 0.27 J/m² off (root mean square), but the 24 of a metal on a carbide, nitride or boride, mostly measured as liquid drops and then raised by 28% (the median by which the solid metals' calculated surface energies exceed their liquids' measured surface tensions), were 1.3 J/m² too high on average, and their differences hardly beat predicting none (1.15 against 1.26 J/m²). The work functions of 41 faces, nearly all of elements, were 0.31 eV off, and 0.11 eV too low on average. Works between other compounds, and the distance, are unchecked. About a fifth of the library was added after this comparison: most of its magnets, ordered alloys and semimetals, every crystal of over 24 atoms, and those with Pr, Nd or a noble gas.", "properties": {"work of separation": {"bar": "missed, with an error in a change of 1.18 J/m², against a bar of 0.45 and 1.44 for predicting no change", "least_change_taken_as_resolved": "1.45 J/m²"}, "contact potential": {"bar": "missed, with an error in a change of 0.41 eV, against a bar of 0.30 and 0.82 for predicting no change", "least_change_taken_as_resolved": "0.45 eV"}}}, "warnings": ["Nothing tests how far the two crystals would react in time, or whether this interface could be grown. Other faces, endings or oxygen contents can give very different values."], "caution": "Some of these results are doubtful; see the notes after them.", "substrate": {"formula": "Sr3SnO", "space_group": "Pm-3m", "lattice_lengths_A": [5.131, 5.131, 5.131], "face": "(110)", "cells_in_the_ending": 1, "outer_planes_before_relaxing": "Sr, SrSnO at 1.8 Å (the cut goes through a plane of Sr₂, and leaves it partly filled, with Sr)", "on_the_relaxed_bare_face": "each element's outermost atom lies at a depth of 0.0 Å for Sr, 1.4 Å for O and 1.5 Å for Sn", "bare_work_function_eV": 1.93}, "film": {"formula": "Pt2Ge", "space_group": "P-62m", "lattice_lengths_A": [6.712, 6.712, 3.548], "face": "(10-10)", "cells_in_the_ending": 1, "outer_planes_before_relaxing": "PtGe, Pt at 0.6 Å, Pt₂Ge at 2.2 Å", "on_the_relaxed_bare_face": "each element's outermost atom lies at a depth of 0.0 Å for Ge and 0.0 Å for Pt", "note": "The lattice lengths are the unstrained crystal's, and the bare levels the strained film's.", "bare_work_function_eV": 5.07}, "fit": "6 cells of Pt₂Ge(10-10) on 4 of Sr₃SnO(110), with [0001] along [1-10], in 148.9 Å² and 188 atoms; the film is strained by +2.3% and +1.9% in the plane and −3.4% along its normal", "values": {"work_of_separation_J_per_m2": 2.09, "shortest_distance_across_A": 2.68, "contact_potential_eV": 3.14}, "standard_errors": {"contact_potential_eV": 0.18}, "definitions": {"work_of_separation_J_per_m2": "The energy to part the interface into two relaxed slabs, with the film still strained.", "shortest_distance_across_A": "The shortest distance between an atom of the substrate and one of the film.", "contact_potential_eV": "The film's work function less the substrate's, on the bare faces that join.", "standard_errors": "Rough allowances for tied endings, a field in a slab, charge in r²SCAN's bands or a semimetal's gap on the k-mesh. They aren't statistical, and leave out the method's own error."}, "search": ["the learned potential PET-MAD, with D3's dispersion, relaxed 32 placings, and has a work of separation of 2.12 J/m² for this one", "Sr₃SnO ends, before relaxing and in one cell of its face, in Sr, SrSnO at 1.8 Å (the cut goes through a plane of Sr₂, and leaves it partly filled, with Sr)", "Pt₂Ge ends, before relaxing and in one cell of its face, in PtGe, Pt at 0.6 Å, Pt₂Ge at 2.2 Å"], "other_endings": [], "bonding": "shortest distance across 2.68 Å (Pt–Sn, the film's atom first); contacts within 1.17 times their covalent radii and 0.7 Å of both atoms' shortest: Pt–Sn 5.4 per nm² at 2.68–3.15 Å, Pt–Sr 18.1 per nm² at 2.92–3.67 Å, Ge–Sr 8.7 per nm² at 2.99–3.59 Å", "structure": {"cell_A": [[0.0, 7.256, 0.0], [-20.524, 0.0, 0.0], [0.0, 0.0, 38.4]], "symbols": "Sr Sr Sn O Sr Sr Sr Sn O Sr Sr Sr Sn O Sr Sr Sr Sn O Sr Sr Sr Sn O Sr Sr Sr Sn O Sr Sr Sr Sn O Sr Sr Sr Sn O Sr Sr Sr Sn O Sr Sr Sr Sn O Sr Sr Sr Sn O Sr Sr Sr Sn O Sr Sr Sr Sn O Sr Sr Sr Sn O Sr Sr Sr Sn O Sr Sr Sr Sn O Sr Pt Ge Pt Pt Pt Ge Pt Ge Pt Pt Ge Pt Pt Pt Ge Pt Ge Pt Pt Ge Pt Pt Pt Ge Pt Ge Pt Pt Ge Pt Pt Pt Ge Pt Ge Pt Pt Ge Pt Pt Pt Ge Pt Ge Pt Pt Ge Pt Pt Pt Ge Pt Ge Pt Pt Ge Pt Pt Pt Ge Pt Ge Pt Pt Ge Pt Pt Pt Ge Pt Ge Pt Pt Ge Pt Pt Pt Ge Pt Ge Pt Pt Ge Pt Pt Pt Ge Pt Ge Pt Pt Ge Pt Pt Pt Ge Pt Ge Pt Pt Ge Pt Pt Pt Ge Pt Ge Pt", "substrate_atoms": 80, "positions_from_the_learned_potential_A": [[-12.83, 2.23, 6.77], [-15.4, 7.12, 8.11], [-15.39, 3.52, 8.31], [-12.83, 0.23, 8.19], [-12.83, 5.33, 9.79], [-12.83, 1.68, 10.18], [-15.39, 3.67, 11.84], [-15.39, 7.2, 11.82], [-12.83, 3.62, 11.84], [-12.83, 1.81, 13.64], [-12.83, 5.44, 13.64], [-15.41, 7.22, 15.33], [-15.43, 3.59, 15.5], [-12.91, 7.25, 15.51], [-12.86, 5.41, 17.34], [-12.96, 1.8, 17.4], [-15.66, 3.53, 19.26], [-14.98, 0.04, 20.1], [-13.11, 3.64, 18.86], [-13.1, 4.4, 21.09], [-7.7, 2.23, 6.77], [-10.26, 7.12, 8.11], [-10.26, 3.52, 8.31], [-7.7, 0.23, 8.19], [-7.7, 5.33, 9.79], [-7.7, 1.68, 10.18], [-10.26, 3.67, 11.84], [-10.26, 7.2, 11.82], [-7.7, 3.62, 11.84], [-7.7, 1.81, 13.64], [-7.7, 5.44, 13.64], [-10.2, 0.04, 15.56], [-10.34, 3.6, 15.45], [-7.66, 7.19, 15.44], [-7.54, 5.18, 17.07], [-7.5, 1.62, 17.89], [-10.2, 3.45, 18.99], [-10.26, 7.11, 19.03], [-7.77, 3.74, 18.85], [-7.6, 5.3, 20.71], [-2.57, 2.23, 6.77], [-5.13, 7.12, 8.11], [-5.13, 3.52, 8.31], [-2.57, 0.23, 8.19], [-2.57, 5.33, 9.79], [-2.57, 1.68, 10.18], [-5.13, 3.67, 11.84], [-5.13, 7.2, 11.82], [-2.57, 3.62, 11.84], [-2.57, 1.81, 13.64], [-2.57, 5.44, 13.64], [-5.13, 0.02, 15.46], [-5.06, 3.54, 15.44], [-2.56, 0.0, 15.43], [-2.48, 5.33, 17.21], [-2.53, 1.79, 17.37], [-4.73, 3.36, 19.58], [-4.98, 6.98, 19.09], [-2.39, 3.71, 18.93], [-1.91, 5.64, 20.81], [-17.96, 2.23, 6.77], [-0.0, 7.12, 8.11], [-0.0, 3.52, 8.31], [-17.96, 0.23, 8.19], [-17.96, 5.33, 9.79], [-17.96, 1.68, 10.18], [-0.0, 3.67, 11.84], [-0.0, 7.2, 11.82], [-17.96, 3.62, 11.84], [-17.96, 1.81, 13.64], [-17.96, 5.44, 13.64], [-0.04, 0.07, 15.39], [-0.02, 3.57, 15.34], [-17.93, 7.25, 15.42], [-18.19, 5.25, 16.98], [-17.99, 1.76, 17.33], [-0.02, 3.15, 19.41], [-20.48, 7.26, 18.81], [-18.04, 3.73, 18.77], [-18.41, 5.55, 20.37], [-5.42, 5.52, 31.62], [-0.37, 0.07, 31.63], [-2.97, 0.08, 31.28], [-1.1, 5.52, 29.98], [-5.61, 0.07, 29.52], [-3.69, 5.52, 29.78], [-2.7, 0.08, 28.2], [-7.19, 0.1, 27.78], [-4.78, 5.53, 27.47], [-1.41, 5.57, 26.43], [-3.76, 0.07, 26.0], [-6.37, 0.3, 25.15], [-4.4, 5.59, 24.36], [-2.08, 7.25, 24.06], [-6.87, 5.42, 23.96], [-6.1, 1.09, 21.21], [-3.8, 0.78, 22.2], [-4.73, 5.81, 21.61], [-19.1, 5.52, 31.62], [-14.05, 0.07, 31.63], [-16.66, 0.08, 31.28], [-14.78, 5.52, 29.98], [-19.3, 0.07, 29.52], [-17.38, 5.52, 29.78], [-16.38, 0.08, 28.2], [-0.35, 0.1, 27.78], [-18.46, 5.53, 27.47], [-15.02, 5.57, 26.37], [-17.55, 0.07, 26.02], [-19.94, 7.21, 25.46], [-18.16, 5.55, 23.96], [-15.93, 0.03, 24.28], [-20.52, 6.0, 23.26], [-20.01, 0.74, 21.64], [-17.63, 0.38, 22.4], [-15.9, 5.59, 21.98], [-12.26, 5.52, 31.62], [-7.21, 0.07, 31.63], [-9.81, 0.08, 31.28], [-7.94, 5.52, 29.98], [-12.45, 0.07, 29.52], [-10.53, 5.52, 29.78], [-9.54, 0.08, 28.2], [-14.03, 0.1, 27.78], [-11.62, 5.53, 27.47], [-8.03, 5.55, 26.3], [-10.25, 6.59, 25.82], [-12.82, 0.11, 25.58], [-11.29, 5.07, 23.93], [-8.96, 6.72, 23.59], [-13.84, 5.55, 24.12], [-13.46, 0.08, 22.44], [-10.99, 0.51, 22.3], [-10.44, 5.63, 21.28], [-5.42, 1.89, 31.62], [-0.37, 3.7, 31.63], [-2.97, 3.71, 31.28], [-1.1, 1.89, 29.98], [-5.61, 3.7, 29.52], [-3.69, 1.89, 29.78], [-2.7, 3.71, 28.2], [-7.19, 3.73, 27.78], [-4.78, 1.9, 27.47], [-1.39, 1.94, 26.29], [-3.5, 3.77, 25.9], [-6.04, 3.64, 25.64], [-4.27, 1.88, 24.4], [-1.75, 4.22, 24.08], [-7.56, 1.52, 23.24], [-6.05, 3.43, 22.73], [-3.65, 3.76, 22.58], [-1.82, 2.21, 21.99], [-19.1, 1.89, 31.62], [-14.05, 3.7, 31.63], [-16.66, 3.71, 31.28], [-14.78, 1.89, 29.98], [-19.3, 3.7, 29.52], [-17.38, 1.89, 29.78], [-16.38, 3.71, 28.2], [-0.35, 3.73, 27.78], [-18.46, 1.9, 27.47], [-15.11, 1.89, 26.41], [-17.43, 3.75, 25.98], [-19.86, 3.88, 25.56], [-18.28, 1.94, 24.26], [-15.75, 3.82, 24.2], [-0.32, 1.94, 24.01], [-19.88, 3.71, 22.44], [-17.41, 3.54, 22.35], [-15.65, 1.89, 21.93], [-12.26, 1.89, 31.62], [-7.21, 3.7, 31.63], [-9.81, 3.71, 31.28], [-7.94, 1.89, 29.98], [-12.45, 3.7, 29.52], [-10.53, 1.89, 29.78], [-9.54, 3.71, 28.2], [-14.03, 3.73, 27.78], [-11.62, 1.9, 27.47], [-8.12, 1.91, 26.44], [-10.55, 3.66, 25.95], [-13.01, 3.62, 25.57], [-10.4, 1.47, 24.89], [-8.66, 3.59, 24.16], [-14.22, 1.84, 24.12], [-12.12, 2.5, 23.07], [-9.98, 3.36, 22.13], [-8.98, 1.25, 21.03]], "relaxed_positions_A": [[-12.83, 2.23, 6.77], [-15.4, 7.12, 8.11], [-15.39, 3.52, 8.31], [-12.83, 0.23, 8.19], [-12.83, 5.33, 9.79], [-12.83, 1.68, 10.18], [-15.39, 3.67, 11.84], [-15.39, 7.2, 11.82], [-12.83, 3.62, 11.84], [-12.83, 1.81, 13.64], [-12.83, 5.44, 13.64], [-15.42, 7.23, 15.33], [-15.44, 3.59, 15.49], [-12.91, 7.24, 15.48], [-12.87, 5.38, 17.34], [-12.99, 1.76, 17.43], [-15.71, 3.53, 19.24], [-15.0, 0.01, 20.15], [-13.11, 3.61, 18.85], [-13.16, 4.25, 21.15], [-7.7, 2.23, 6.77], [-10.26, 7.12, 8.11], [-10.26, 3.52, 8.31], [-7.7, 0.23, 8.19], [-7.7, 5.33, 9.79], [-7.7, 1.68, 10.18], [-10.26, 3.67, 11.84], [-10.26, 7.2, 11.82], [-7.7, 3.62, 11.84], [-7.7, 1.81, 13.64], [-7.7, 5.44, 13.64], [-10.2, 0.04, 15.55], [-10.32, 3.6, 15.44], [-7.66, 7.21, 15.42], [-7.53, 5.21, 17.08], [-7.46, 1.63, 17.88], [-10.19, 3.41, 18.93], [-10.22, 7.08, 19.02], [-7.75, 3.75, 18.83], [-7.61, 5.27, 20.72], [-2.57, 2.23, 6.77], [-5.13, 7.12, 8.11], [-5.13, 3.52, 8.31], [-2.57, 0.23, 8.19], [-2.57, 5.33, 9.79], [-2.57, 1.68, 10.18], [-5.13, 3.67, 11.84], [-5.13, 7.2, 11.82], [-2.57, 3.62, 11.84], [-2.57, 1.81, 13.64], [-2.57, 5.44, 13.64], [-5.13, 0.03, 15.44], [-5.07, 3.55, 15.44], [-2.56, 0.01, 15.41], [-2.48, 5.34, 17.22], [-2.53, 1.81, 17.33], [-4.7, 3.36, 19.6], [-4.97, 6.98, 19.15], [-2.39, 3.7, 18.87], [-1.89, 5.67, 20.85], [-17.96, 2.23, 6.77], [-0.0, 7.12, 8.11], [-0.0, 3.52, 8.31], [-17.96, 0.23, 8.19], [-17.96, 5.33, 9.79], [-17.96, 1.68, 10.18], [-0.0, 3.67, 11.84], [-0.0, 7.2, 11.82], [-17.96, 3.62, 11.84], [-17.96, 1.81, 13.64], [-17.96, 5.44, 13.64], [-0.04, 0.06, 15.33], [-0.03, 3.57, 15.32], [-17.95, 7.26, 15.4], [-18.22, 5.24, 16.98], [-18.06, 1.77, 17.3], [-0.06, 3.1, 19.45], [-20.5, 7.22, 18.77], [-18.07, 3.72, 18.74], [-18.46, 5.54, 20.39], [-5.39, 5.53, 31.63], [-0.34, 0.09, 31.64], [-2.95, 0.09, 31.29], [-1.08, 5.53, 29.99], [-5.59, 0.09, 29.53], [-3.67, 5.54, 29.79], [-2.67, 0.09, 28.21], [-7.16, 0.12, 27.79], [-4.76, 5.54, 27.48], [-1.36, 5.58, 26.43], [-3.71, 0.06, 26.0], [-6.3, 0.26, 25.26], [-4.37, 5.59, 24.31], [-2.08, 7.24, 24.04], [-6.88, 5.46, 23.99], [-6.12, 1.1, 21.23], [-3.81, 0.8, 22.2], [-4.73, 5.81, 21.61], [-19.08, 5.53, 31.63], [-14.03, 0.09, 31.64], [-16.63, 0.09, 31.29], [-14.76, 5.53, 29.99], [-19.27, 0.09, 29.53], [-17.35, 5.54, 29.79], [-16.36, 0.09, 28.21], [-0.32, 0.12, 27.79], [-18.44, 5.54, 27.48], [-15.02, 5.58, 26.38], [-17.5, 0.06, 26.02], [-19.91, 7.25, 25.47], [-18.14, 5.55, 24.04], [-15.88, 0.06, 24.27], [-20.5, 5.95, 23.32], [-19.98, 0.74, 21.77], [-17.56, 0.4, 22.34], [-15.94, 5.58, 22.01], [-12.23, 5.53, 31.63], [-7.19, 0.09, 31.64], [-9.79, 0.09, 31.29], [-7.92, 5.53, 29.99], [-12.43, 0.09, 29.53], [-10.51, 5.54, 29.79], [-9.52, 0.09, 28.21], [-14.01, 0.12, 27.79], [-11.6, 5.54, 27.48], [-8.1, 5.56, 26.28], [-10.29, 6.63, 25.82], [-12.83, 0.13, 25.6], [-11.27, 5.08, 23.86], [-8.98, 6.82, 23.62], [-13.83, 5.53, 24.14], [-13.46, 0.04, 22.46], [-10.99, 0.36, 22.28], [-10.5, 5.5, 21.21], [-5.39, 1.9, 31.63], [-0.34, 3.72, 31.64], [-2.95, 3.72, 31.29], [-1.08, 1.9, 29.99], [-5.59, 3.72, 29.53], [-3.67, 1.91, 29.79], [-2.67, 3.72, 28.21], [-7.16, 3.75, 27.79], [-4.76, 1.91, 27.48], [-1.34, 1.94, 26.32], [-3.49, 3.77, 25.93], [-6.02, 3.72, 25.67], [-4.31, 1.88, 24.41], [-1.77, 4.19, 24.11], [-7.49, 1.51, 23.34], [-6.06, 3.44, 22.75], [-3.65, 3.74, 22.59], [-1.82, 2.18, 22.03], [-19.08, 1.9, 31.63], [-14.03, 3.72, 31.64], [-16.63, 3.72, 31.29], [-14.76, 1.9, 29.99], [-19.27, 3.72, 29.53], [-17.35, 1.91, 29.79], [-16.36, 3.72, 28.21], [-0.32, 3.75, 27.79], [-18.44, 1.91, 27.48], [-15.06, 1.91, 26.4], [-17.39, 3.76, 26.0], [-19.83, 3.84, 25.59], [-18.19, 1.92, 24.3], [-15.75, 3.84, 24.19], [-0.28, 1.93, 24.05], [-19.89, 3.68, 22.44], [-17.43, 3.54, 22.36], [-15.63, 1.94, 21.93], [-12.23, 1.9, 31.63], [-7.19, 3.72, 31.64], [-9.79, 3.72, 31.29], [-7.92, 1.9, 29.99], [-12.43, 3.72, 29.53], [-10.51, 1.91, 29.79], [-9.52, 3.72, 28.21], [-14.01, 3.75, 27.79], [-11.6, 1.91, 27.48], [-8.05, 1.95, 26.42], [-10.47, 3.76, 25.96], [-12.95, 3.64, 25.58], [-10.36, 1.55, 24.98], [-8.66, 3.64, 24.06], [-14.18, 1.91, 24.07], [-12.01, 2.41, 23.1], [-9.97, 3.26, 22.05], [-8.98, 1.16, 21.03]], "largest_force_eV_per_A": 0.069}, "notes_on_the_results": {"warnings": ["Sr₃SnO has few states at its Fermi level, which its faces, strain or doping can therefore move, and it's calculated without spin–orbit coupling. On this k-mesh its slab shows a gap of 0.36 eV, within which that level is unsure, and the standard errors allow half of it.", "The joined cell has rearranged, moving an atom of Sr in Sr₃SnO by 1.3 Å and an atom of Pt in Pt₂Ge by 3.4 Å, and another search could end elsewhere.", "Alone, the slab of Pt₂Ge has rearranged, moving an atom of Ge by 1.7 Å. Its bare levels are that slab's, and the work is measured against it.", "In the joined cell, through much of the slab of Pt₂Ge, some distances between neighbours have changed by about 0.4 Å beyond any strain, so it may no longer have the structure that is named."]}, "run_times": ["structure search with the learned potential PET-MAD and D3 (188 atoms): 373 s on 16 vCPUs (AMD EPYC).", "r²SCAN+rVV10 relaxation of a slab in our DFT code, 2 runs (108 to 188 atoms): 230 to 1,271 s each on 16 vCPUs (Intel Xeon).", "r²SCAN+rVV10 single point of a slab in our DFT code (188 atoms): 1,000 s on 60 vCPUs (Intel Xeon).", "r²SCAN+rVV10 relaxation of a slab in our DFT code (80 atoms): 526 s on 16 vCPUs (Intel Xeon).", "r²SCAN+rVV10 single point of a slab in our DFT code (80 atoms): 1,244 s on 16 vCPUs (Intel Xeon).", "r²SCAN+rVV10 single point of a slab in our DFT code (108 atoms): 403 s on 16 vCPUs (Intel Xeon)."]}